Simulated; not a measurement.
{"property": "XPS core-level shifts at a defect", "host": "bixbyite Sc₂O₃", "formula": "Sc2O3", "space_group": "Ia-3", "defect": "an interstitial H", "symbol": "H_i(+1)", "charge": 1, "series": ["Core-level shifts of the host's atoms around an interstitial guest in bixbyite Sc₂O₃"], "method": "Every value is calculated by DFT, and not measured, in the plane-wave PAW program VASP 6.6.1. The cell has 160 sites, on a lattice from r²SCAN in our DFT code, with one mean-value k-point, a cutoff of 410 eV and the PAW files H, O and Sc_sv. The start is the lowest state of this charge in an earlier search of many sites, shapes and spins, in r²SCAN and HSE06. Its relaxation is in the meta-GGA r²SCAN, as a closed shell. That state's bonds, charges and core levels are used to choose at most three atoms, within 5.5 Å of the defect. On that structure, r²SCAN, the screened hybrid HSE06 and the GGA PBEsol give each one's binding energy as the difference of two total energies (ΔSCF), without and with a whole core hole. Its electron leaves the cell, the valence electrons relax, and the atoms and the other core electrons are held. The hole has no spin, and there is no spin–orbit coupling. Such an energy holds a constant of the PAW file, so only its shift is given, from a reference in the same supercell. Our own code aligns each cell with the perfect one by its far atoms' core levels, and takes out the potential of a charged defect's images, as Kumagai and Oba's point charges (Phys. Rev. B 89, 195205) in the crystal's calculated static permittivity. Bader charges are from critic2, with the smooth valence density summed in the whole density's basins, so they can differ from all-electron ones. The warm-ups start from neutral atoms' density, which in a charged cell draws a harmless warning from VASP's mixer (BRMIX).", "definitions": "A positive shift is to a higher binding energy. It's that between two peaks of one sample, with one Fermi level, in the limit of few defects. A defect that moves the Fermi level also moves all the peaks together, which isn't counted. A charged defect's own potential is counted, with no screening by free carriers or by a nearby defect of the other sign. The initial-state part is from the Kohn–Sham core level in the ground state, and the screening part is the rest, which is negative where the electrons screen the hole better than at the reference. The final state is the one that an SCF with a closed shell reached, and there are no satellites, widths or intensities. Few atoms lie beside a dilute defect, so a shift doesn't show that its peak could be seen. A small v is a vacancy.", "lab_check": "This method missed its lab check, whose mark was a mean miss of 25%. On 36 shifts of a host's atom with one or two known bonds changed, r²SCAN's mean miss was 0.63 eV, or 56% of the measured shifts' mean size (59% in HSE06 and 52% in PBEsol). Of the 34 that were measured at 0.3 eV or more, it gave 33 the right sign and 1 almost no shift, but it gave the smaller shift of Si–H in silicon the wrong sign. All are lines of O, C, Si, Ge or As, so no metal's line was checked, and none was measured at a lone defect in a bulk crystal. They are of the same bond at a surface, at an interface or in a film, where its strain, screening and charge differ. Our shift was too large in 13 of the 14 where our defect was charged (mostly O–H), and too small in 15 of the 22 where it was neutral. On 6 shifts between two forms of a guest, mostly in heavily doped or implanted samples, r²SCAN's mean miss was 2.55 eV (89%), with every sign right. Most of that miss is from two shifts in SiO₂ between forms of opposite charge, which it made about 2.5 times too large.", "known_error": "In our tests in r²SCAN, a cell about twice as large moved 35 shifts at 16 charged defects by a mean 0.02 eV (1.5% of their mean size) and at most 0.08, and 12 shifts at 6 neutral ones by a mean 0.04 eV (6%) and at most 0.15, at a deep defect in silicon. A cutoff of 600 eV with harder PAW files for the light elements moved 20 shifts by a mean 0.01 eV (0.7%). Like atoms' core levels in the perfect cells differ by up to 0.04 eV, and mostly by under 0.01, so a shift of under 0.1 eV means little. Searching 61 defects again, with three times the random moves, found a lower state at 7 of their 183 stable charges (4%).", "notes": ["H has no core level."], "lines": [{"line": "Sc 2p", "atom": "Sc4", "which": "the Sc whose bonds the defect changes most, or one of several such, which is on or near a site of its own, 2.1 Å from the nearest part of the defect", "neighbours_in_r²SCAN": "6 O at 2.06 to 2.20 Å and 1 H at 2.15 Å", "Bader_charge_in_r²SCAN_e": 2.05, "against": "the line of Sc on the same kind of site in the perfect crystal", "shift_eV": {"r²SCAN": 0.25, "HSE06": 0.28, "PBEsol": 0.23}, "shift_from_the_mean_line_of_all_its_sites_eV": {"r²SCAN": 0.23, "HSE06": 0.25, "PBEsol": 0.2}, "agreement_between_methods": "The three methods agree on the sign. They span 0.05 eV, or 20% of their mean size.", "parts_in_r²SCAN_eV": {"initial_state": 0.26, "screening": -0.01}, "alignment_and_images_included_in_r²SCAN_eV": 0.21, "reference_sites_in_r²SCAN": [{"share": 0.25, "neighbours": "6 O at 2.12 Å", "Bader_charge_e": 2.08, "shift_from_the_mean_eV": 0.07}, {"is_this_atom's": true, "share": 0.75, "neighbours": "6 O at 2.08 to 2.16 Å", "Bader_charge_e": 2.07, "shift_from_the_mean_eV": -0.02}]}, {"line": "O 1s", "atom": "O2", "which": "an O that is bonded to H, and is on or near a site of its own, 1.0 Å from the nearest part of the defect", "neighbours_in_r²SCAN": "1 H at 1.00 Å, 4 Sc at 2.20 to 2.43 Å and 1 O at 2.56 Å", "Bader_charge_in_r²SCAN_e": -1.43, "against": "the line of O in the perfect crystal", "shift_eV": {"r²SCAN": 2.38, "HSE06": 2.45, "PBEsol": 2.18}, "agreement_between_methods": "The three methods agree on the sign. They span 0.27 eV, or 12% of their mean size.", "parts_in_r²SCAN_eV": {"initial_state": 1.71, "screening": 0.67}, "alignment_and_images_included_in_r²SCAN_eV": 0.21, "reference_sites_in_r²SCAN": [{"neighbours": "4 Sc at 2.08 to 2.16 Å", "Bader_charge_e": -1.38}]}, {"line": "Sc 2p", "atom": "Sc16", "which": "of the Sc at and around the defect, the one with the largest initial-state shift, which is on or near a site of its own, 3.4 Å from the nearest part of the defect", "neighbours_in_r²SCAN": "6 O at 2.01 to 2.43 Å", "Bader_charge_in_r²SCAN_e": 2.07, "against": "the line of Sc on the same kind of site in the perfect crystal", "shift_eV": {"r²SCAN": 0.45, "HSE06": 0.49, "PBEsol": 0.42}, "shift_from_the_mean_line_of_all_its_sites_eV": {"r²SCAN": 0.43, "HSE06": 0.46, "PBEsol": 0.4}, "agreement_between_methods": "The three methods agree on the sign. They span 0.07 eV, or 15% of their mean size.", "parts_in_r²SCAN_eV": {"initial_state": 0.45, "screening": 0.0}, "alignment_and_images_included_in_r²SCAN_eV": 0.2, "reference_sites_in_r²SCAN": [{"share": 0.25, "neighbours": "6 O at 2.12 Å", "Bader_charge_e": 2.08, "shift_from_the_mean_eV": 0.07}, {"is_this_atom's": true, "share": 0.75, "neighbours": "6 O at 2.08 to 2.16 Å", "Bader_charge_e": 2.07, "shift_from_the_mean_eV": -0.02}]}], "structure_in_r²SCAN": {"shape": "One H lies between the sites, with 1 O at 1.00 Å.", "largest_force_eV_per_Å": 0.02, "triplet_above_the_closed_shell_at_this_structure_and_k_point_eV": 4.63, "nearest_and_most_shifted_atoms": {"columns": "atom, x, y and z (Å from the defect's middle), Bader charge (e), and initial-state shift (eV; O 1s and Sc 2p) from its own site in the perfect crystal, or for one of the defect's own atoms from its reference", "rows": ["H1 0.000 0.000 0.000 +0.65 –", "O2 0.634 -0.698 -0.340 -1.43 +1.71", "O3 -1.072 1.214 -0.432 -1.40 +0.54", "Sc4 -0.227 0.261 -2.119 +2.05 +0.26", "Sc5 -0.199 -2.328 0.940 +2.07 +0.29", "Sc6 2.352 -0.111 0.939 +2.07 +0.29", "O7 1.198 1.379 1.793 -1.38 +0.26", "O8 -1.564 -0.963 1.789 -1.38 +0.26", "O9 1.114 -1.307 2.257 -1.39 +0.22", "Sc10 -0.189 2.696 0.873 +2.08 +0.23", "Sc11 -2.666 0.558 0.871 +2.07 +0.25", "Sc12 -0.190 0.214 2.981 +2.07 +0.21", "O13 -1.480 1.729 2.246 -1.38 +0.19", "O14 -1.485 -1.305 -2.693 -1.38 +0.24", "O15 1.096 1.758 -2.700 -1.38 +0.23", "Sc16 1.948 -2.272 -1.643 +2.07 +0.45", "O17 1.204 -0.948 -3.085 -1.38 +0.36", "O18 -1.596 1.399 -3.152 -1.37 +0.36", "Sc19 -2.299 2.680 -1.607 +2.07 +0.32", "O20 -1.141 -3.653 2.162 -1.37 +0.33", "O21 3.431 -3.176 -2.660 -1.37 +0.33"]}, "primitive_cell_Å": ["4.9169 4.9169 4.9169", "4.9169 -4.9169 -4.9169", "-4.9169 4.9169 -4.9169"], "supercell_matrix": [[1, 2, 1], [-2, -1, -1], [-1, 0, 1]], "nearest_image_Å": 13.9}, "run_times": ["r²SCAN relaxation in VASP, with core levels and a triplet's single point (161 atoms): 789 s on 16 vCPUs (AMD EPYC).", "r²SCAN relaxation of the perfect cell in VASP, with core levels (160 atoms): 527 s on 16 vCPUs (AMD EPYC).", "r²SCAN single point in VASP, and its Bader charges in critic2, 2 runs (160 to 161 atoms): 238 to 328 s each on 16 vCPUs (AMD EPYC).", "r²SCAN single points without a core hole and with each, in VASP, from a semilocal warm-up, 3 runs (160 to 161 atoms): 602 to 7,608 s each on 16 vCPUs (AMD EPYC).", "HSE06 single point without a core hole, in VASP, from a semilocal warm-up, 2 runs (160 to 161 atoms): 1,802 to 1,832 s each on 16 vCPUs (Intel Xeon).", "HSE06 single point with a core hole, in VASP, from a semilocal warm-up, 6 runs (160 to 161 atoms): 1,684 to 2,953 s each on 16 vCPUs (AMD EPYC, Intel Xeon).", "PBEsol single points without a core hole and with each, in VASP, from a semilocal warm-up, 3 runs (160 to 161 atoms): 610 to 1,525 s each on 16 vCPUs (AMD EPYC).", "PBEsol single point without a core hole, in VASP, from a semilocal warm-up (160 atoms): 157 s on 16 vCPUs (AMD EPYC)."]}